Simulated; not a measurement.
{"formula": "Hf3Pt3As4", "space_group": "I-43d", "property": "orbital make-up of the electronic states", "method": {"name": "r²SCAN, with Löwdin's projections of the states", "program": "our DFT code", "known_error": "In our tests on 61 crystals, our DFT code and VASP agreed within 0.05 eV on a centre and 1 point on a share nine times in ten, but another choice of orbitals often changes a share by 10 to 60% of itself, and typically moves a centre by 0.1 eV, or by 0.3 for an early metal's d and 0.7 for a metal's p."}, "notes": ["Our DFT code projects the states on free atoms' orbitals, made orthogonal by Löwdin's method, and our own script averages over energy, so counts and shares are approximate.", "A shell's centre is the mean energy of the middle 80% of its filled states, over all its element's atoms, and its marks are the means around their 10% and 90% points. Its count includes its share of the bonds, so a formally empty shell has one too.", "Energies are from the valence-band top, and states are counted down to −12 eV, or −17 for Hf 5d, As 4s and As 4p. A shell may have gaps between its marks, so its centre is a mean and needn't be a level. Weight in a distant band can pull a mark far out, and the centre too.", "The shares of the highest filled and the lowest empty state are means over any states that are degenerate with them. Those within 0.3 eV can differ, since a flatter band nearby can outweigh that state.", "The rest of the states lies in shells that aren't named, such as most elements' outer s, or in no orbital, as between the atoms. Most metals' empty p shells aren't projected on, so their neighbours' counts and shares take in part of that weight.", "These states are calculated without spin–orbit coupling, which would split Hf 5d and Pt 5d.", "The remaining notes are on the crystal's structure and ground state.", "The gap in r²SCAN is typically 20 to 30% too narrow, by our tests.", "With spin–orbit coupling a gap in r²SCAN is usually too narrow, so it needn't be nearer the real one than the gap without."], "caution": "The crystal's structure or ground state is in some doubt; see the notes after the results.", "values": {"filled_shells": {"Hf 5d": {"electrons_per_atom": 2.8, "centre_eV": -2.81, "lower_mark_eV": -7.9, "upper_mark_eV": -0.4}, "Pt 5d": {"electrons_per_atom": 8.8, "centre_eV": -4.15, "lower_mark_eV": -5.9, "upper_mark_eV": -1.9}, "As 4s": {"electrons_per_atom": 1.6, "centre_eV": -11.1, "lower_mark_eV": -12.6, "upper_mark_eV": -4.4}, "As 4p": {"electrons_per_atom": 3.7, "centre_eV": -3.47, "lower_mark_eV": -6.5, "upper_mark_eV": -0.5}}, "shares_within_0.3_eV_of_the_valence_band_top_percent": {"As 4p": 44, "Hf 5d": 33, "Pt 5d": 15, "As 4s": 1, "the rest": 7}, "shares_within_0.3_eV_of_the_conduction_band_bottom_percent": {"Hf 5d": 51, "Pt 5d": 13, "As 4p": 11, "As 4s": 9, "the rest": 16}, "shares_of_the_highest_filled_state_percent": {"As 4p": 42, "Hf 5d": 32, "Pt 5d": 17, "As 4s": 1, "the rest": 8}, "shares_of_the_lowest_empty_state_percent": {"Hf 5d": 42, "Pt 5d": 18, "As 4p": 13, "As 4s": 9, "the rest": 18}}, "structure": {"cell": {"a": 9.01}, "sites": [["Hf", "12a", 0.375, 0, 0.25], ["Pt", "12b", 0.875, 0, 0.25], ["As", "16c", 0.0913, 0.0913, 0.0913]], "relaxed_in": "r²SCAN", "starting_structure": "a calculated one from the Open Quantum Materials Database"}, "ground_state": {"method": "r²SCAN", "program": "our DFT code", "energy_above_hull_meV_per_atom": 102, "magnetic_order": "none"}, "notes_on_the_results": {"notes": ["The remaining notes are on the crystal's structure and ground state.", "The ground state's band edges weren't searched for again with spin–orbit coupling, so its gap with that may be too wide."]}, "run_times": {"this_property": ["Our DFT code, r²SCAN single point with density of states (20 atoms, 4×4×4 k-mesh, 9×9×9 k-mesh for the density of states): 70 s on 16 vCPUs (Intel Xeon)."]}}